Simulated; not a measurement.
{"formula": "RbCoBr3", "space_group": "P6_3/mmc", "property": "orbital make-up of the electronic states", "method": {"name": "r²SCAN+U+rVV10 (U = 2.3 eV on Co), with Löwdin's projections of the states", "program": "our DFT code", "known_error": "In our tests on eleven compounds of Cr to Ni, VASP's U, which acts on other orbitals than our DFT code's, gave the d states 1 to 9 points more of the valence edge, in one made the lowest empty state another band's, and moved the d states' centre up by up to 0.4 eV and the anion's p down by up to 0.6 in the five where those were compared, while another choice of orbitals often changes a share by 10 to 60% of itself."}, "notes": ["Our DFT code projects the states on free atoms' orbitals, made orthogonal by Löwdin's method, and our own script averages over energy, so counts and shares are approximate.", "A shell's centre is the mean energy of the middle 80% of its filled states, over all its element's atoms, and its marks are the means around their 10% and 90% points. Its count includes its share of the bonds, so a formally empty shell has one too.", "Energies are from the valence-band top, and states are counted down to −12 eV, or −17 for Rb 4p and Br 4p. A shell may have gaps between its marks, so its centre is a mean and needn't be a level. Weight in a distant band can pull a mark far out, and the centre too.", "The U lowers the filled states of the shell that it acts on and raises the empty ones, so these figures depend on its size.", "The shares of the highest filled and the lowest empty state are means over any states that are degenerate with them. Those within 0.3 eV can differ, since a flatter band nearby can outweigh that state.", "The rest of the states lies in shells that aren't named, such as most elements' outer s, or in no orbital, as between the atoms. Most metals' empty p shells aren't projected on, so their neighbours' counts and shares take in part of that weight.", "These states are calculated without spin–orbit coupling, which would split Br 4p and Rb 4p.", "The remaining notes are on the crystal's structure and ground state.", "In our tests on five chlorides and bromides, the gap in r²SCAN with a U was up to 1.5 eV too narrow.", "r²SCAN+U+rVV10 can choose the wrong magnetic order, or give one to a crystal that really has none."], "caution": "The crystal's structure or ground state is in some doubt; see the notes after the results.", "values": {"filled_shells": {"Rb 4p": {"electrons_per_atom": 6.0, "centre_eV": -9.61, "lower_mark_eV": -9.7, "upper_mark_eV": -9.6}, "Co 3d": {"electrons_per_atom": 7.3, "centre_eV": -3.39, "lower_mark_eV": -5.0, "upper_mark_eV": -0.9}, "Br 4p": {"electrons_per_atom": 5.6, "centre_eV": -1.71, "lower_mark_eV": -3.7, "upper_mark_eV": -0.4}}, "shares_within_0.3_eV_of_the_valence_band_top_percent": {"Br 4p": 85, "Co 3d": 14, "the rest": 1}, "shares_within_0.3_eV_of_the_conduction_band_bottom_percent": {"Co 3d": 93, "Br 4p": 4, "the rest": 3}, "shares_of_the_highest_filled_state_percent": {"Br 4p": 81, "Co 3d": 18, "the rest": 1}, "shares_of_the_lowest_empty_state_percent": {"Co 3d": 94, "Br 4p": 3, "the rest": 3}}, "structure": {"cell": {"a": 7.347, "c": 6.195}, "sites": [["Rb", "2c", "1/3", "2/3", 0.25], ["Co", "2a", 0, 0, 0], ["Br", "6h", 0.836, 0.672, 0.25]], "relaxed_in": "r²SCAN+U+rVV10 (U = 2.3 eV on Co)", "starting_structure": "a calculated one from the Materials Project"}, "ground_state": {"method": "r²SCAN+U+rVV10", "program": "our DFT code", "energy_above_hull_meV_per_atom": 4, "magnetic_order": "antiferromagnetic"}, "notes_on_the_results": {"notes": ["The highest energy at which Rb 4p holds most of the states is −9.53 eV, and the next band begins 4.20 eV above that.", "The remaining notes are on the crystal's structure and ground state.", "The electrons with a U may settle in several states, and this is the lowest that a search found in this cell."]}, "run_times": {"this_property": ["Our DFT code, r²SCAN+U+rVV10 single point with density of states (20 atoms, 48 k-points, 360-point k-mesh for the density of states, spin-polarised): 45 s on 16 vCPUs (AMD EPYC)."]}}